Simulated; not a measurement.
{"formula": "Mg2SnSiP4", "space_group": "I-4", "property": "electronic permittivity and Born charges", "method": {"name": "HSE06 perturbation theory, with the ions held, on the structure from r²SCAN", "program": "dft", "known_error": "In our tests of HSE06 on 19 crystals without moments, the electronic permittivity was typically 2% from the measured one, and at worst 35% too low."}, "notes": ["The indices and the reflectance, at normal incidence, hold well below the gap and above the vibrations, and the polarisability is by Clausius and Mossotti's relation. A single permittivity is a mean over directions, and the single index and the reflectance follow from the mean electronic permittivity. The principal indices are listed lowest first, and the birefringence is their spread.", "Tensors have x along a and y in the plane of a and b, and a Born tensor is that of the atom at its site's listed position, with a row for each direction of the field. An element's sites are numbered in the structure's order.", "The structure's stability wasn't tested in HSE06.", "The values leave out spin–orbit coupling.", "The remaining notes are on the crystal's structure and ground state.", "The gap in r²SCAN is typically 20 to 30% too narrow, by our tests."], "structure": {"cell": {"a": 5.801, "c": 10.884}, "sites": [["Mg", "2a", 0, 0, 0], ["Mg", "2c", 0, 0.5, 0.25], ["Sn", "2b", 0, 0, 0.5], ["Si", "2d", 0, 0.5, 0.75], ["P", "8g", 0.2286, 0.2731, 0.866]], "relaxed_in": "r²SCAN", "starting_structure": "a calculated one from the Open Quantum Materials Database"}, "values": {"electronic_permittivity": 7.66, "refractive_index": 2.77, "principal_refractive_indices": [2.742, 2.742, 2.821], "birefringence": 0.078, "reflectance_below_the_gap": 0.22, "electronic_polarisability_Å3_per_formula_unit": 30.1, "electronic_permittivity_tensor": [[7.52, 0, 0], [0, 7.52, 0], [0, 0, 7.96]], "born_charges_e": [{"site": "Mg1", "mean": 1.91, "tensor": [[2.01, -0.2, 0], [0.2, 2.01, 0], [0, 0, 1.72]]}, {"site": "Mg2", "mean": 1.97, "tensor": [[2.16, 0.28, 0], [-0.28, 2.16, 0], [0, 0, 1.59]]}, {"site": "Sn", "mean": 2.58, "tensor": [[2.46, 0.34, 0], [-0.34, 2.46, 0], [0, 0, 2.81]]}, {"site": "Si", "mean": 2.3, "tensor": [[2.21, -0.79, 0], [0.79, 2.21, 0], [0, 0, 2.48]]}, {"site": "P", "mean": -2.19, "tensor": [[-2.28, 0.25, -0.17], [0.07, -2.13, 0.22], [-0.03, 0.31, -2.15]]}]}, "ground_state": {"method": "r²SCAN", "program": "dft", "energy_above_hull_meV_per_atom": 4, "magnetic_order": "none"}, "run_times": {"this_property": ["HSE06 single point (8 atoms, 3×3×3 k-mesh): 55 s on 16 vCPUs (AMD EPYC).", "HSE06 DFPT permittivity and Born charges with their ground state (8 atoms, 3×3×3 k-mesh, 4×4×4 k-mesh for the field's response in a reduced basis, 2×2×2 k-mesh for the exact exchange in that response): 2.7 min on 32 vCPUs (AMD EPYC).", "Together these used 1.7 vCPU-hours."]}}